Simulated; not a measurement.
{"formula": "SrRh3Sb2", "space_group": "C2/m", "property": "Mössbauer parameters", "of": {"nucleus": "121Sb"}, "method": {"name": "r²SCAN", "program": "dft", "known_error": "In our tests its isomer shifts missed 16 measured ones by 0.5 mm/s on average, and its quadrupole couplings missed 83 measured ones of various elements, three of them Sb's, by 10% in the median."}, "notes": ["The parameters are for atoms at rest. The coupling is eQVzz, for a tabulated quadrupole moment Q of −543 mb (Stone, IAEA, INDC(NDS)-0833, 2021). A site's number counts its element's sites in the structure's order.", "The isomer shift is against InSb, from the density at the nucleus by a straight line that is fitted to measured shifts. In our tests that line put InSb itself at +0.47 mm/s, and not at zero. How well it ranks similar crystals hasn't been tested.", "Spin–orbit coupling is left out, which can move the gradients at and beside Sb. In our tests it moved some heavy elements' by next to nothing, and Bi's in Bi₂Se₃ by over half."], "structure": {"cell": {"a": 17.252, "b": 4.23, "c": 10.403, "beta": 106.78}, "sites": [["Sr", "2a", 0, 0, 0], ["Sr", "4i", 0.1625, 0, 0.7059], ["Rh", "2d", 0, 0.5, 0.5], ["Rh", "4i", 0.045, 0, 0.3342], ["Rh", "4i", 0.214, 0, 0.3927], ["Rh", "4i", 0.3207, 0, 0.0353], ["Rh", "4i", 0.3773, 0, 0.7932], ["Sb", "4i", 0.1929, 0, 0.1261], ["Sb", "4i", 0.3596, 0, 0.5428], ["Sb", "4i", 0.4646, 0, 0.2235]], "relaxed_in": "r²SCAN", "starting_structure": "a calculated one from the Alexandria database"}, "values": {"sites": {"Sb1": {"isomer_shift_mm_per_s": 2.1, "quadrupole_coupling_mm_per_s": -2.93, "Vzz_1e21_V_per_m2": 6.68, "asymmetry": 0.49, "Vzz_axis": "at 88° to its shortest bond (to Rh)"}, "Sb2": {"isomer_shift_mm_per_s": 2.26, "quadrupole_coupling_mm_per_s": -2.84, "Vzz_1e21_V_per_m2": 6.47, "asymmetry": 0.39, "Vzz_axis": "along b"}, "Sb3": {"isomer_shift_mm_per_s": 1.35, "quadrupole_coupling_mm_per_s": 2.19, "Vzz_1e21_V_per_m2": -4.99, "asymmetry": 0.47, "Vzz_axis": "along b"}}, "mean_isomer_shift_mm_per_s": 1.9}, "ground_state": {"method": "r²SCAN", "program": "dft", "energy_above_hull_meV_per_atom": 0, "magnetic_order": "none"}, "notes_on_the_results": {"notes": ["By Löwdin's projections, Sb1's valence shell holds 1.45 s and 3.38 p electrons, of which the p orbital along the axis of Vzz holds 1.10 electrons, and the two across it 1.14 each on average; Sb2's valence shell holds 1.45 s and 3.32 p electrons, of which the p orbital along the axis of Vzz holds 1.11 electrons, and the two across it 1.10 each on average; Sb3's valence shell holds 1.46 s and 3.36 p electrons, of which the p orbital along the axis of Vzz holds 1.13 electrons, and the two across it 1.11 each on average. These counts move charge from anions to cations, so they compare only between sites with like neighbours, and to about 0.03 electron. So small an imbalance says little about the gradient. In a few test crystals an s electron was worth about −19 mm/s of shift, and a p electron +1."]}, "run_times": {"this_property": ["r²SCAN single point with electric field gradients, 2 runs (18 atoms): 35 s (288 k-points) and 74 s (540 k-points) on 16 vCPUs.", "r²SCAN single point (18 atoms, 288 k-points): 71 s on 16 vCPUs (AMD EPYC).", "Together these used 48 vCPU-minutes."]}}